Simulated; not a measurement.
{"material": "Mg on ZnSe(110)", "family": "semiconductors under one contact", "design": {"semiconductor": "ZnSe", "face": "(110)", "contact": "Mg"}, "name": "Mg on ZnSe(110)", "semiconductor": "ZnSe", "semiconductor_face": "(110)", "contact": "Mg", "contact_structure": "hcp", "contact_space_group": "P6_3/mmc", "spin": "none, so any magnetic order is left out", "terminating_element": null, "segregated_element": null, "method": "Periodic cells of alternating semiconductor and contact, each with two interfaces and its own orientation of the contact, which takes the strain. The learned potential PET-MAD chose each cell's endings and arrangement. Our DFT code then relaxed all but the semiconductor's middle in r²SCAN (PAW, 480 eV). A barrier joins r²SCAN's Fermi level to the bulk's HSE06 band edges through the electrostatic potential in that middle, with spin–orbit coupling in the valence edge. It and the interface energy are means of the cell's two interfaces. The interface energy is against the bulk semiconductor and the strained contact, whose strain energy is the learned potential's, at the chemical potentials given, which are in the middle of any range that is left free, and against the pure element for any added atoms. That with no reservoir has each cell at the potentials that favour it least, of those that the two crystals allow. A relaxation has settled once its forces are under 0.12 eV/Å and the next step promises under 0.03 eV, or once they are under 0.35 eV/Å and two steps have gained under 0.03 eV.", "check_against_measurements": {"summary": "The calculated electron barriers were compared with 84 published values, for cleanly laid metals and a few silicides on 16 semiconductors, and their difference between two semiconductors under one contact was 0.42 eV off (root mean square), or 0.38 eV without two partly finished cases. Diamond, SiC, GaN and ZnO were then set aside, as their barriers had been 0.6 to 1.2 eV off in separate checks of changing the contact, and on the other eleven it was 0.30 eV off, against 0.58 eV for predicting none, with barriers that were 0.16 eV too low on average, and nearly 0.4 eV on ZnS, ZnTe and CdTe. The difference between two contacts on one III–V crystal was worse than predicting none, and so was that between two nitrides or other such compounds on Si or Ge. On Ge, counting a later comparison, six of the seven contacts that were calculated under 0.35 eV measure 0.49 to 0.60. The ordered alloys, InAs, GaSb, AlSb, AlP, BP, BAs, BeTe, CdSe, the polar faces of CdS, compound contacts on any of these but Si and Ge, hole barriers, interface energies and the effect of changing the face are unchecked.", "properties": {"electron barrier": {"bar": "missed, with an error in a change of 0.42 eV, against a bar of 0.40 and 1.50 for predicting no change, once two partly finished cases are counted", "least_change_taken_as_resolved": "0.45 eV"}}, "failed": {"a barrier's change between two contacts on one III–V crystal": "an error in a change of 0.22 eV, against a bar of 0.40 and 0.17 for predicting no change", "a barrier's change between two nitrides or other such compounds on Si or Ge": "an error in a change of 0.36 eV, against a bar of 0.40 and 0.26 for predicting no change"}}, "notes": ["every interface is clean and at 0 K; the search lets the outer 3 to 4 Å of each crystal mix, which for a reactive metal can take up most or all of the contact, as that may be only 11 Å thick", "the search is short and can miss the lowest arrangement, and the barriers have no image lowering or band bending", "the k-mesh is shifted to leave out the zone's centre, so states at a band's very edge aren't sampled; a negative barrier means that the Fermi level lies in the band, and its size is rough", "VASP supplied the band edges' small steps from the k-mesh to the true extrema, and the spin–orbit shift"], "caution": "Some of these results are doubtful; see the notes after them.", "electron_barrier_eV": 0.47, "hole_barrier_eV": 1.82, "hse06_band_gap_eV": 2.29, "interface_energy_J_per_m2": -1.07, "interface_energy_with_no_reservoir_J_per_m2": -0.42, "values_are": "means over the cells", "cells_without_a_result": 0, "barrier_standard_error_eV": 0.21, "barrier_standard_error_is": "from these cells' scatter", "chemical_potentials_against_the_elements_eV": {"Zn": -0.85, "Se": -0.85, "Mg": 0.0}, "cells": [{"contact_face": "(0001)", "contact_strains_percent": [2.8, -5.5], "area_angstrom2": 68.1, "formula": "Mg54Se43Zn35", "electron_barrier_eV": 0.5, "hole_barrier_eV": 1.79, "interface_energy_J_per_m2": -1.2, "rough_electron_barriers_at_the_semiconductors_upper_and_lower_faces_from_the_field_in_its_middle_eV": [0.35, 0.64], "k_mesh": [6, 2, 1], "largest_force_eV_per_angstrom": 0.113, "relaxation_settled": true, "thickest_mixed_layer_angstrom": 3.1, "contact_atoms": 54, "contact_atoms_over_3.6_angstrom_from_the_semiconductors": 27, "structure_from_the_learned_potential": {"lattice_angstrom": [[0.0, 5.667, 0.0], [-12.022, 0.0, 0.0], [-0.344, 1.299, 44.174]], "species": ["Mg", "Mg", "Mg", "Mg", "Mg", "Mg", "Mg", "Mg", "Zn", "Mg", "Se", "Mg", "Mg", "Mg", "Se", "Mg", "Se", "Mg", "Se", "Se", "Mg", "Se", "Se", "Se", "Zn", "Zn", "Zn", "Zn", "Zn", "Zn", "Se", "Se", "Se", "Se", "Se", "Se", "Zn", "Zn", "Zn", "Se", "Se", "Se", "Zn", "Zn", "Zn", "Se", "Se", "Se", "Zn", "Zn", "Zn", "Se", "Se", "Se", "Zn", "Zn", "Zn", "Se", "Se", "Se", "Zn", "Zn", "Zn", "Se", "Se", "Se", "Zn", "Zn", "Zn", "Se", "Se", "Se", "Zn", "Zn", "Zn", "Se", "Se", "Se", "Zn", "Zn", "Zn", "Zn", "Zn", "Zn", "Se", "Se", "Se", "Se", "Se", "Se", "Mg", "Mg", "Mg", "Mg", "Mg", "Se", "Mg", "Mg", "Se", "Zn", "Mg", "Mg", "Mg", "Mg", "Mg", "Mg", "Mg", "Mg", "Mg", "Mg", "Mg", "Mg", "Mg", "Mg", "Mg", "Mg", "Mg", "Mg", "Mg", "Mg", "Mg", "Mg", "Mg", "Mg", "Mg", "Mg", "Mg", "Mg", "Mg", "Mg", "Mg", "Mg"], "cartesian_positions_angstrom": [[-4.714, 1.742, -17.327], [-3.2, 4.67, -17.237], [-0.192, 4.53, -17.185], [-7.714, 1.693, -17.23], [-9.188, 4.546, -17.178], [-10.719, 1.707, -16.939], [-1.709, 1.772, -16.882], [-6.186, 4.527, -16.606], [-6.209, 2.025, -15.074], [-3.856, 3.221, -14.733], [-10.078, 1.642, -14.331], [-11.984, 5.634, -14.291], [-4.34, 0.357, -14.261], [-7.972, 5.831, -14.267], [-2.001, 1.557, -14.13], [-6.085, 2.736, -12.362], [-4.072, 4.393, -12.199], [-10.028, 2.881, -12.099], [-8.001, 4.404, -12.127], [0.005, 4.429, -12.044], [-1.98, 2.921, -11.953], [-6.017, 1.447, -10.094], [-9.993, 1.431, -9.995], [-2.021, 1.394, -9.952], [-7.997, 5.675, -10.006], [-4.046, 5.698, -9.986], [-11.994, 5.717, -9.948], [-6.017, 2.815, -8.021], [-10.003, 2.844, -7.988], [-2.011, 2.849, -7.973], [-4.025, 4.244, -8.039], [-8.001, 4.253, -8.03], [0.003, 4.242, -8.012], [-2.004, 1.417, -6.011], [-10.018, 1.417, -6.011], [-6.011, 1.417, -6.011], [0.0, 0.0, -6.011], [-8.014, 0.0, -6.011], [-4.007, 0.0, -6.011], [0.0, 4.25, -4.007], [-8.014, 4.25, -4.007], [-4.007, 4.25, -4.007], [-10.018, 2.834, -4.007], [-6.011, 2.834, -4.007], [-2.004, 2.834, -4.007], [-10.018, 1.417, -2.004], [-6.011, 1.417, -2.004], [-2.004, 1.417, -2.004], [-8.014, 0.0, -2.004], [-4.007, 0.0, -2.004], [0.0, 0.0, -2.004], [-8.014, 4.25, 0.0], [-4.007, 4.25, 0.0], [0.0, 4.25, 0.0], [-6.011, 2.834, 0.0], [-2.004, 2.834, 0.0], [-10.018, 2.834, 0.0], [-6.011, 1.417, 2.004], [-2.004, 1.417, 2.004], [-10.018, 1.417, 2.004], [-4.007, 0.0, 2.004], [0.0, 0.0, 2.004], [-8.014, 0.0, 2.004], [-4.007, 4.25, 4.007], [0.0, 4.25, 4.007], [-8.014, 4.25, 4.007], [-2.004, 2.834, 4.007], [-10.018, 2.834, 4.007], [-6.011, 2.834, 4.007], [-2.004, 1.417, 6.011], [-10.018, 1.417, 6.011], [-6.011, 1.417, 6.011], [0.0, 0.0, 6.011], [-8.014, 0.0, 6.011], [-4.007, 0.0, 6.011], [-8.031, 4.218, 7.984], [-12.007, 4.199, 7.987], [-4.022, 4.248, 8.024], [-2.027, 2.85, 7.985], [-6.021, 2.818, 8.017], [-10.009, 2.791, 8.026], [-7.965, 5.668, 9.872], [-11.936, 5.736, 9.8], [-4.053, 5.73, 9.941], [-1.94, 1.448, 10.077], [-6.038, 1.502, 10.095], [-9.968, 1.509, 10.148], [-11.821, 4.552, 12.108], [-7.782, 4.568, 12.12], [-3.924, 4.356, 12.056], [-7.562, 1.957, 12.246], [-11.478, 1.953, 12.411], [-2.095, 0.389, 12.444], [-5.791, 4.88, 13.753], [-9.722, 4.671, 13.746], [-9.485, 1.746, 14.107], [-0.784, 4.393, 14.538], [-3.42, 2.784, 14.042], [-5.875, 1.82, 14.337], [-1.197, 1.546, 14.712], [-3.329, 0.151, 16.196], [-11.052, 2.96, 16.422], [-8.017, 3.111, 16.24], [-9.523, 0.106, 16.55], [-6.45, 0.236, 16.639], [-5.017, 3.21, 16.646], [-2.029, 3.007, 16.853], [-0.453, 0.259, 16.988], [-3.553, 1.926, 19.189], [-2.032, 4.801, 19.32], [-6.56, 2.039, 19.102], [-5.009, 4.853, 19.216], [-9.561, 1.965, 19.001], [-8.016, 4.82, 19.135], [-0.525, 1.991, 19.433], [-11.011, 4.745, 19.294], [-3.536, 0.216, 21.823], [-2.046, 3.044, 21.911], [-6.548, 0.22, 21.771], [-5.058, 3.042, 21.778], [-9.55, 0.235, 21.786], [-8.064, 3.042, 21.718], [-0.53, 0.185, 21.919], [-11.048, 3.041, 21.898], [-3.542, 2.011, 24.404], [-2.055, 4.811, 24.484], [-6.568, 1.932, 24.392], [-5.067, 4.852, 24.39], [-9.575, 1.973, 24.444], [-8.041, 4.798, 24.388], [-0.551, 2.002, 24.53], [-11.051, 4.802, 24.482]]}, "structure_relaxed_in_r2scan": {"lattice_angstrom": [[0.0, 5.667, 0.0], [-12.022, 0.0, 0.0], [-0.35, 1.211, 44.38]], "species": ["Mg", "Mg", "Mg", "Mg", "Mg", "Mg", "Mg", "Mg", "Zn", "Mg", "Se", "Mg", "Mg", "Mg", "Se", "Mg", "Se", "Mg", "Se", "Se", "Mg", "Se", "Se", "Se", "Zn", "Zn", "Zn", "Zn", "Zn", "Zn", "Se", "Se", "Se", "Se", "Se", "Se", "Zn", "Zn", "Zn", "Se", "Se", "Se", "Zn", "Zn", "Zn", "Se", "Se", "Se", "Zn", "Zn", "Zn", "Se", "Se", "Se", "Zn", "Zn", "Zn", "Se", "Se", "Se", "Zn", "Zn", "Zn", "Se", "Se", "Se", "Zn", "Zn", "Zn", "Se", "Se", "Se", "Zn", "Zn", "Zn", "Se", "Se", "Se", "Zn", "Zn", "Zn", "Zn", "Zn", "Zn", "Se", "Se", "Se", "Se", "Se", "Se", "Mg", "Mg", "Mg", "Mg", "Mg", "Se", "Mg", "Mg", "Se", "Zn", "Mg", "Mg", "Mg", "Mg", "Mg", "Mg", "Mg", "Mg", "Mg", "Mg", "Mg", "Mg", "Mg", "Mg", "Mg", "Mg", "Mg", "Mg", "Mg", "Mg", "Mg", "Mg", "Mg", "Mg", "Mg", "Mg", "Mg", "Mg", "Mg", "Mg", "Mg", "Mg"], "cartesian_positions_angstrom": [[-4.714, 1.747, -17.375], [-3.184, 4.669, -17.322], [-0.187, 4.545, -17.23], [-7.731, 1.72, -17.229], [-9.201, 4.598, -17.25], [-10.704, 1.769, -16.841], [-1.704, 1.794, -16.857], [-6.182, 4.53, -16.622], [-6.227, 2.087, -15.056], [-3.801, 3.196, -14.828], [-10.1, 1.569, -14.232], [-12.015, 5.608, -14.316], [-4.404, 0.341, -14.235], [-7.939, 5.863, -14.27], [-2.041, 1.49, -14.048], [-6.076, 2.751, -12.378], [-4.062, 4.379, -12.154], [-10.033, 2.878, -12.085], [-8.008, 4.398, -12.115], [-0.008, 4.412, -12.04], [-1.988, 2.9, -11.938], [-6.017, 1.446, -10.082], [-9.994, 1.42, -9.972], [-2.022, 1.384, -9.918], [-7.99, 5.662, -10.031], [-4.05, 5.678, -10.015], [-11.998, 5.71, -9.978], [-6.018, 2.813, -8.047], [-10.004, 2.847, -8.005], [-2.012, 2.858, -7.986], [-4.026, 4.249, -8.016], [-8.001, 4.255, -8.013], [0.004, 4.248, -8.001], [-2.004, 1.417, -6.011], [-10.018, 1.417, -6.011], [-6.011, 1.417, -6.011], [0.0, 0.0, -6.011], [-8.014, 0.0, -6.011], [-4.007, 0.0, -6.011], [0.0, 4.25, -4.007], [-8.014, 4.25, -4.007], [-4.007, 4.25, -4.007], [-10.018, 2.834, -4.007], [-6.011, 2.834, -4.007], [-2.004, 2.834, -4.007], [-10.018, 1.417, -2.004], [-6.011, 1.417, -2.004], [-2.004, 1.417, -2.004], [-8.014, 0.0, -2.004], [-4.007, 0.0, -2.004], [0.0, 0.0, -2.004], [-8.014, 4.25, 0.0], [-4.007, 4.25, 0.0], [0.0, 4.25, 0.0], [-6.011, 2.834, 0.0], [-2.004, 2.834, 0.0], [-10.018, 2.834, 0.0], [-6.011, 1.417, 2.004], [-2.004, 1.417, 2.004], [-10.018, 1.417, 2.004], [-4.007, 0.0, 2.004], [0.0, 0.0, 2.004], [-8.014, 0.0, 2.004], [-4.007, 4.25, 4.007], [0.0, 4.25, 4.007], [-8.014, 4.25, 4.007], [-2.004, 2.834, 4.007], [-10.018, 2.834, 4.007], [-6.011, 2.834, 4.007], [-2.004, 1.417, 6.011], [-10.018, 1.417, 6.011], [-6.011, 1.417, 6.011], [0.0, 0.0, 6.011], [-8.014, 0.0, 6.011], [-4.007, 0.0, 6.011], [-8.034, 4.227, 7.97], [-12.02, 4.199, 7.96], [-4.024, 4.246, 7.998], [-2.033, 2.837, 8.026], [-6.025, 2.83, 8.03], [-10.017, 2.799, 8.04], [-8.002, 5.676, 9.889], [-11.956, 5.713, 9.817], [-4.06, 5.701, 9.958], [-1.963, 1.418, 10.042], [-6.037, 1.48, 10.039], [-9.996, 1.498, 10.086], [-11.788, 4.562, 12.065], [-7.738, 4.573, 12.08], [-3.92, 4.35, 12.015], [-7.454, 1.978, 12.239], [-11.467, 1.954, 12.441], [-2.125, 0.395, 12.474], [-5.776, 4.858, 13.776], [-9.666, 4.644, 13.725], [-9.405, 1.746, 13.962], [-0.718, 4.428, 14.511], [-3.377, 2.837, 14.041], [-5.791, 1.849, 14.278], [-1.158, 1.6, 14.666], [-3.356, 0.135, 16.14], [-11.043, 2.999, 16.44], [-8.027, 3.126, 16.244], [-9.556, 0.149, 16.481], [-6.493, 0.239, 16.593], [-5.042, 3.215, 16.611], [-2.036, 3.042, 16.864], [-0.467, 0.294, 16.986], [-3.563, 1.926, 19.169], [-2.06, 4.82, 19.294], [-6.584, 2.046, 19.08], [-5.035, 4.86, 19.224], [-9.597, 1.963, 19.002], [-8.041, 4.815, 19.156], [-0.544, 2.009, 19.447], [-11.034, 4.744, 19.297], [-3.534, 0.208, 21.86], [-2.04, 3.036, 21.948], [-6.567, 0.21, 21.858], [-5.066, 3.037, 21.784], [-9.563, 0.243, 21.812], [-8.07, 3.022, 21.772], [-0.527, 0.199, 21.95], [-11.047, 3.028, 21.949], [-3.523, 1.994, 24.52], [-2.039, 4.792, 24.518], [-6.563, 1.935, 24.49], [-5.07, 4.832, 24.513], [-9.57, 1.971, 24.524], [-8.033, 4.798, 24.531], [-0.536, 1.994, 24.661], [-11.039, 4.784, 24.548]]}}, {"contact_face": "(0001)", "contact_strains_percent": [2.8, 0.8], "area_angstrom2": 90.8, "formula": "Mg69Se57Zn49", "electron_barrier_eV": 0.82, "hole_barrier_eV": 1.47, "interface_energy_J_per_m2": -1.0, "rough_electron_barriers_at_the_semiconductors_upper_and_lower_faces_from_the_field_in_its_middle_eV": [0.95, 0.69], "k_mesh": [6, 2, 1], "largest_force_eV_per_angstrom": 0.058, "relaxation_settled": true, "thickest_mixed_layer_angstrom": 4.8, "contact_atoms": 69, "contact_atoms_over_3.6_angstrom_from_the_semiconductors": 39, "structure_from_the_learned_potential": {"lattice_angstrom": [[0.0, 5.667, 0.0], [-16.029, 0.0, 0.0], [2.007, -1.906, 45.093]], "species": ["Mg", "Mg", "Mg", "Mg", "Mg", "Mg", "Mg", "Mg", "Mg", "Mg", "Se", "Mg", "Mg", "Mg", "Mg", "Mg", "Mg", "Mg", "Se", "Mg", "Se", "Se", "Se", "Se", "Se", "Se", "Se", "Zn", "Zn", "Zn", "Zn", "Zn", "Zn", "Zn", "Zn", "Se", "Se", "Se", "Se", "Se", "Se", "Se", "Se", "Zn", "Zn", "Zn", "Zn", "Se", "Se", "Se", "Se", "Zn", "Zn", "Zn", "Zn", "Se", "Se", "Se", "Se", "Zn", "Zn", "Zn", "Zn", "Se", "Se", "Se", "Se", "Zn", "Zn", "Zn", "Zn", "Se", "Se", "Se", "Se", "Zn", "Zn", "Zn", "Zn", "Se", "Se", "Se", "Se", "Zn", "Zn", "Zn", "Zn", "Se", "Se", "Se", "Se", "Zn", "Zn", "Zn", "Zn", "Se", "Se", "Se", "Se", "Zn", "Zn", "Zn", "Zn", "Se", "Se", "Zn", "Zn", "Zn", "Zn", "Se", "Se", "Zn", "Mg", "Se", "Se", "Se", "Se", "Mg", "Mg", "Mg", "Mg", "Se", "Se", "Se", "Se", "Mg", "Mg", "Mg", "Mg", "Mg", "Mg", "Zn", "Zn", "Zn", "Zn", "Mg", "Mg", "Mg", "Mg", "Mg", "Mg", "Mg", "Mg", "Mg", "Mg", "Mg", "Mg", "Mg", "Mg", "Mg", "Mg", "Mg", "Mg", "Mg", "Mg", "Mg", "Mg", "Mg", "Mg", "Mg", "Mg", "Mg", "Mg", "Mg", "Mg", "Mg", "Mg", "Mg", "Mg", "Mg", "Mg", "Mg", "Mg", "Mg", "Mg"], "cartesian_positions_angstrom": [[-0.862, 5.18, -16.381], [-7.187, 5.141, -16.354], [-13.719, 5.256, -16.349], [-4.057, 5.161, -16.296], [-10.41, 5.326, -16.253], [-8.69, 2.425, -16.23], [-15.196, 2.476, -16.227], [-12.059, 2.612, -16.141], [-2.313, 2.355, -15.746], [-5.587, 2.326, -15.687], [-10.327, 1.59, -14.33], [-15.508, 0.594, -13.913], [-2.422, 5.583, -13.782], [-12.511, 0.338, -13.75], [-5.857, 5.616, -13.663], [-1.994, 2.648, -12.32], [-14.136, 2.821, -12.264], [-6.004, 2.72, -12.266], [-7.89, 4.487, -12.271], [-9.911, 2.925, -12.127], [-0.133, 4.454, -12.129], [-4.01, 4.405, -12.08], [-12.052, 4.291, -11.962], [-14.055, 1.444, -10.039], [-9.985, 1.402, -10.055], [-5.998, 1.425, -10.042], [-2.013, 1.448, -10.024], [-7.978, 5.628, -10.054], [-0.018, 5.687, -9.964], [-12.041, 5.709, -9.938], [-3.992, 5.694, -9.929], [-10.003, 2.815, -8.022], [-14.023, 2.836, -8.002], [-6.025, 2.834, -8.001], [-2.001, 2.846, -7.989], [-8.015, 4.249, -8.043], [-0.0, 4.248, -8.016], [-12.012, 4.24, -8.005], [-4.013, 4.237, -8.007], [-14.025, 1.417, -6.011], [-10.018, 1.417, -6.011], [-6.011, 1.417, -6.011], [-2.004, 1.417, -6.011], [-12.022, 0.0, -6.011], [-8.014, 0.0, -6.011], [-4.007, 0.0, -6.011], [0.0, 0.0, -6.011], [-12.022, 4.25, -4.007], [-8.014, 4.25, -4.007], [-4.007, 4.25, -4.007], [0.0, 4.25, -4.007], [-10.018, 2.834, -4.007], [-6.011, 2.834, -4.007], [-2.004, 2.834, -4.007], [-14.025, 2.834, -4.007], [-10.018, 1.417, -2.004], [-6.011, 1.417, -2.004], [-2.004, 1.417, -2.004], [-14.025, 1.417, -2.004], [-8.014, 0.0, -2.004], [-4.007, 0.0, -2.004], [0.0, 0.0, -2.004], [-12.022, 0.0, -2.004], [-8.014, 4.25, 0.0], [-4.007, 4.25, 0.0], [0.0, 4.25, 0.0], [-12.022, 4.25, 0.0], [-6.011, 2.834, 0.0], [-2.004, 2.834, 0.0], [-14.025, 2.834, 0.0], [-10.018, 2.834, 0.0], [-6.011, 1.417, 2.004], [-2.004, 1.417, 2.004], [-14.025, 1.417, 2.004], [-10.018, 1.417, 2.004], [-4.007, 0.0, 2.004], [0.0, 0.0, 2.004], [-12.022, 0.0, 2.004], [-8.014, 0.0, 2.004], [-4.007, 4.25, 4.007], [0.0, 4.25, 4.007], [-12.022, 4.25, 4.007], [-8.014, 4.25, 4.007], [-2.004, 2.834, 4.007], [-14.025, 2.834, 4.007], [-10.018, 2.834, 4.007], [-6.011, 2.834, 4.007], [-2.004, 1.417, 6.011], [-14.025, 1.417, 6.011], [-10.018, 1.417, 6.011], [-6.011, 1.417, 6.011], [0.0, 0.0, 6.011], [-12.022, 0.0, 6.011], [-8.014, 0.0, 6.011], [-4.007, 0.0, 6.011], [-0.02, 4.246, 8.028], [-11.999, 4.249, 8.033], [-3.998, 4.265, 8.036], [-8.029, 4.268, 8.041], [-14.021, 2.877, 7.953], [-6.014, 2.879, 7.97], [-2.012, 2.819, 8.02], [-10.008, 2.816, 8.022], [-14.022, 1.332, 9.849], [-6.017, 1.406, 9.927], [-0.027, 5.655, 10.038], [-4.006, 5.681, 10.048], [-11.985, 5.649, 10.053], [-8.026, 5.674, 10.062], [-2.006, 1.439, 10.064], [-10.017, 1.446, 10.071], [-6.027, 2.909, 11.766], [-14.01, 2.873, 11.778], [-4.087, 4.401, 12.14], [-7.936, 4.415, 12.17], [-15.993, 4.464, 12.19], [-12.06, 4.478, 12.218], [-2.006, 2.904, 12.186], [-10.018, 2.903, 12.205], [-5.977, 4.88, 13.949], [-14.065, 4.93, 13.992], [-6.01, 1.802, 14.055], [-14.029, 1.849, 14.16], [-10.017, 1.746, 14.532], [-2.016, 2.008, 14.609], [-2.017, 5.318, 15.792], [-7.825, 1.511, 15.86], [-4.251, 2.274, 15.869], [-10.021, 4.032, 15.879], [-12.176, 1.495, 15.91], [-15.845, 2.257, 15.926], [-7.201, 4.371, 16.556], [-4.793, 5.044, 16.575], [-12.85, 4.371, 16.573], [-15.28, 5.026, 16.607], [-10.018, 0.326, 18.458], [-1.999, 3.458, 18.445], [-6.714, 0.445, 18.616], [-3.561, 0.634, 18.613], [-8.454, 3.163, 18.616], [-11.587, 3.163, 18.628], [-5.292, 3.314, 18.63], [-13.339, 0.436, 18.633], [-0.466, 0.628, 18.638], [-14.75, 3.299, 18.649], [-14.822, 1.459, 21.204], [-13.202, 4.253, 21.2], [-2.012, 1.525, 21.164], [-0.405, 4.322, 21.144], [-5.229, 1.464, 21.194], [-3.614, 4.326, 21.134], [-8.43, 1.393, 21.161], [-6.844, 4.259, 21.202], [-11.614, 1.382, 21.159], [-10.016, 4.239, 21.156], [-14.847, 3.305, 23.736], [-13.238, 0.476, 23.738], [-2.016, 3.296, 23.734], [-0.426, 0.47, 23.756], [-5.21, 3.313, 23.74], [-3.598, 0.469, 23.746], [-8.423, 3.287, 23.764], [-6.816, 0.472, 23.752], [-11.617, 3.298, 23.722], [-10.017, 0.455, 23.731], [-14.879, 1.392, 26.318], [-13.25, 4.283, 26.249], [-2.011, 1.365, 26.42], [-0.435, 4.264, 26.296], [-5.155, 1.402, 26.295], [-3.606, 4.268, 26.301], [-8.399, 1.458, 26.352], [-6.809, 4.29, 26.311], [-11.634, 1.461, 26.269], [-10.024, 4.345, 26.327]]}, "structure_relaxed_in_r2scan": {"lattice_angstrom": [[0.0, 5.667, 0.0], [-16.029, 0.0, 0.0], [1.979, -1.896, 45.293]], "species": ["Mg", "Mg", "Mg", "Mg", "Mg", "Mg", "Mg", "Mg", "Mg", "Mg", "Se", "Mg", "Mg", "Mg", "Mg", "Mg", "Mg", "Mg", "Se", "Mg", "Se", "Se", "Se", "Se", "Se", "Se", "Se", "Zn", "Zn", "Zn", "Zn", "Zn", "Zn", "Zn", "Zn", "Se", "Se", "Se", "Se", "Se", "Se", "Se", "Se", "Zn", "Zn", "Zn", "Zn", "Se", "Se", "Se", "Se", "Zn", "Zn", "Zn", "Zn", "Se", "Se", "Se", "Se", "Zn", "Zn", "Zn", "Zn", "Se", "Se", "Se", "Se", "Zn", "Zn", "Zn", "Zn", "Se", "Se", "Se", "Se", "Zn", "Zn", "Zn", "Zn", "Se", "Se", "Se", "Se", "Zn", "Zn", "Zn", "Zn", "Se", "Se", "Se", "Se", "Zn", "Zn", "Zn", "Zn", "Se", "Se", "Se", "Se", "Zn", "Zn", "Zn", "Zn", "Se", "Se", "Zn", "Zn", "Zn", "Zn", "Se", "Se", "Zn", "Mg", "Se", "Se", "Se", "Se", "Mg", "Mg", "Mg", "Mg", "Se", "Se", "Se", "Se", "Mg", "Mg", "Mg", "Mg", "Mg", "Mg", "Zn", "Zn", "Zn", "Zn", "Mg", "Mg", "Mg", "Mg", "Mg", "Mg", "Mg", "Mg", "Mg", "Mg", "Mg", "Mg", "Mg", "Mg", "Mg", "Mg", "Mg", "Mg", "Mg", "Mg", "Mg", "Mg", "Mg", "Mg", "Mg", "Mg", "Mg", "Mg", "Mg", "Mg", "Mg", "Mg", "Mg", "Mg", "Mg", "Mg", "Mg", "Mg", "Mg", "Mg"], "cartesian_positions_angstrom": [[-0.844, 5.169, -16.41], [-7.191, 5.145, -16.404], [-13.683, 5.243, -16.41], [-4.032, 5.173, -16.334], [-10.367, 5.308, -16.266], [-8.681, 2.433, -16.222], [-15.185, 2.448, -16.279], [-12.012, 2.613, -16.144], [-2.296, 2.35, -15.689], [-5.57, 2.345, -15.586], [-10.328, 1.576, -14.302], [-15.525, 0.613, -13.889], [-2.443, 5.598, -13.756], [-12.536, 0.356, -13.762], [-5.89, 5.602, -13.659], [-1.997, 2.648, -12.335], [-14.136, 2.799, -12.214], [-6.008, 2.7, -12.274], [-7.887, 4.479, -12.232], [-9.921, 2.94, -12.127], [-0.126, 4.443, -12.11], [-4.013, 4.395, -12.06], [-12.066, 4.296, -11.97], [-14.051, 1.432, -9.99], [-9.987, 1.405, -10.046], [-5.998, 1.43, -10.016], [-2.011, 1.456, -10.015], [-7.971, 5.633, -10.061], [-0.024, 5.689, -9.975], [-12.04, 5.701, -9.959], [-3.994, 5.703, -9.95], [-10.004, 2.812, -8.033], [-14.022, 2.842, -8.003], [-6.024, 2.838, -8.01], [-2.003, 2.844, -8.001], [-8.017, 4.253, -8.03], [-0.002, 4.249, -8.005], [-12.008, 4.242, -7.997], [-4.012, 4.243, -8.001], [-14.025, 1.417, -6.011], [-10.018, 1.417, -6.011], [-6.011, 1.417, -6.011], [-2.004, 1.417, -6.011], [-12.022, 0.0, -6.011], [-8.014, 0.0, -6.011], [-4.007, 0.0, -6.011], [0.0, 0.0, -6.011], [-12.022, 4.25, -4.007], [-8.014, 4.25, -4.007], [-4.007, 4.25, -4.007], [0.0, 4.25, -4.007], [-10.018, 2.834, -4.007], [-6.011, 2.834, -4.007], [-2.004, 2.834, -4.007], [-14.025, 2.834, -4.007], [-10.018, 1.417, -2.004], [-6.011, 1.417, -2.004], [-2.004, 1.417, -2.004], [-14.025, 1.417, -2.004], [-8.014, 0.0, -2.004], [-4.007, 0.0, -2.004], [0.0, 0.0, -2.004], [-12.022, 0.0, -2.004], [-8.014, 4.25, 0.0], [-4.007, 4.25, 0.0], [0.0, 4.25, 0.0], [-12.022, 4.25, 0.0], [-6.011, 2.834, 0.0], [-2.004, 2.834, 0.0], [-14.025, 2.834, 0.0], [-10.018, 2.834, 0.0], [-6.011, 1.417, 2.004], [-2.004, 1.417, 2.004], [-14.025, 1.417, 2.004], [-10.018, 1.417, 2.004], [-4.007, 0.0, 2.004], [0.0, 0.0, 2.004], [-12.022, 0.0, 2.004], [-8.014, 0.0, 2.004], [-4.007, 4.25, 4.007], [0.0, 4.25, 4.007], [-12.022, 4.25, 4.007], [-8.014, 4.25, 4.007], [-2.004, 2.834, 4.007], [-14.025, 2.834, 4.007], [-10.018, 2.834, 4.007], [-6.011, 2.834, 4.007], [-2.004, 1.417, 6.011], [-14.025, 1.417, 6.011], [-10.018, 1.417, 6.011], [-6.011, 1.417, 6.011], [0.0, 0.0, 6.011], [-12.022, 0.0, 6.011], [-8.014, 0.0, 6.011], [-4.007, 0.0, 6.011], [-0.022, 4.248, 8.013], [-11.998, 4.254, 8.02], [-4.001, 4.267, 8.018], [-8.031, 4.272, 8.026], [-14.022, 2.884, 7.955], [-6.019, 2.887, 7.968], [-2.016, 2.823, 8.019], [-10.01, 2.819, 8.026], [-14.022, 1.332, 9.826], [-6.024, 1.41, 9.906], [-0.029, 5.663, 10.03], [-4.013, 5.688, 10.036], [-11.986, 5.657, 10.052], [-8.032, 5.68, 10.059], [-2.01, 1.437, 10.037], [-10.019, 1.451, 10.058], [-6.037, 2.904, 11.754], [-14.013, 2.881, 11.753], [-4.096, 4.399, 12.086], [-7.938, 4.418, 12.132], [-15.992, 4.47, 12.148], [-12.066, 4.483, 12.183], [-2.009, 2.92, 12.147], [-10.022, 2.917, 12.196], [-5.965, 4.888, 13.919], [-14.073, 4.949, 13.968], [-6.01, 1.817, 14.006], [-14.026, 1.878, 14.12], [-10.023, 1.76, 14.507], [-2.017, 2.003, 14.536], [-2.028, 5.334, 15.757], [-7.822, 1.5, 15.81], [-4.235, 2.288, 15.799], [-10.025, 4.002, 15.919], [-12.184, 1.474, 15.867], [-15.865, 2.268, 15.853], [-7.178, 4.374, 16.499], [-4.74, 5.02, 16.504], [-12.886, 4.364, 16.525], [-15.331, 5.019, 16.542], [-10.006, 0.359, 18.49], [-2.03, 3.459, 18.434], [-6.731, 0.436, 18.64], [-3.577, 0.641, 18.607], [-8.461, 3.172, 18.62], [-11.576, 3.175, 18.619], [-5.295, 3.319, 18.637], [-13.322, 0.424, 18.666], [-0.488, 0.639, 18.625], [-14.756, 3.313, 18.648], [-14.828, 1.443, 21.204], [-13.201, 4.219, 21.236], [-2.034, 1.513, 21.173], [-0.402, 4.296, 21.156], [-5.236, 1.451, 21.185], [-3.641, 4.308, 21.163], [-8.433, 1.383, 21.196], [-6.863, 4.242, 21.24], [-11.608, 1.373, 21.193], [-10.014, 4.223, 21.202], [-14.846, 3.291, 23.778], [-13.236, 0.473, 23.8], [-2.035, 3.292, 23.773], [-0.429, 0.461, 23.822], [-5.218, 3.321, 23.781], [-3.62, 0.464, 23.814], [-8.42, 3.305, 23.811], [-6.829, 0.473, 23.814], [-11.623, 3.309, 23.77], [-10.008, 0.462, 23.822], [-14.894, 1.378, 26.408], [-13.262, 4.247, 26.321], [-2.029, 1.347, 26.502], [-0.442, 4.244, 26.386], [-5.172, 1.414, 26.386], [-3.623, 4.246, 26.382], [-8.401, 1.447, 26.47], [-6.811, 4.296, 26.419], [-11.658, 1.429, 26.352], [-10.014, 4.308, 26.403]]}}, {"contact_face": "(0001)", "contact_strains_percent": [0.2, -6.0], "area_angstrom2": 90.8, "formula": "Mg65Se60Zn53", "electron_barrier_eV": 0.1, "hole_barrier_eV": 2.19, "interface_energy_J_per_m2": -1.0, "rough_electron_barriers_at_the_semiconductors_upper_and_lower_faces_from_the_field_in_its_middle_eV": [0.04, 0.16], "k_mesh": [4, 2, 1], "largest_force_eV_per_angstrom": 0.034, "relaxation_settled": true, "thickest_mixed_layer_angstrom": 7.8, "contact_atoms": 65, "contact_atoms_over_3.6_angstrom_from_the_semiconductors": 24, "structure_from_the_learned_potential": {"lattice_angstrom": [[8.015, 0.0, 0.0], [0.0, 11.334, 0.0], [2.036, -0.848, 44.542]], "species": ["Mg", "Mg", "Mg", "Mg", "Mg", "Mg", "Mg", "Mg", "Mg", "Mg", "Mg", "Zn", "Zn", "Zn", "Mg", "Mg", "Mg", "Mg", "Mg", "Se", "Se", "Mg", "Zn", "Mg", "Se", "Se", "Mg", "Se", "Se", "Mg", "Se", "Se", "Zn", "Zn", "Zn", "Se", "Mg", "Se", "Se", "Se", "Se", "Zn", "Se", "Zn", "Zn", "Zn", "Zn", "Zn", "Zn", "Zn", "Se", "Se", "Se", "Se", "Se", "Se", "Se", "Se", "Zn", "Zn", "Zn", "Zn", "Se", "Se", "Se", "Se", "Zn", "Zn", "Zn", "Zn", "Se", "Se", "Se", "Se", "Zn", "Zn", "Zn", "Zn", "Se", "Se", "Se", "Se", "Zn", "Zn", "Zn", "Zn", "Se", "Se", "Se", "Se", "Zn", "Zn", "Zn", "Zn", "Se", "Se", "Se", "Se", "Zn", "Zn", "Zn", "Zn", "Se", "Se", "Se", "Se", "Zn", "Zn", "Zn", "Zn", "Se", "Se", "Se", "Se", "Zn", "Zn", "Zn", "Zn", "Zn", "Zn", "Mg", "Se", "Zn", "Se", "Se", "Se", "Mg", "Se", "Mg", "Mg", "Se", "Se", "Mg", "Mg", "Se", "Se", "Se", "Mg", "Mg", "Zn", "Mg", "Mg", "Mg", "Mg", "Zn", "Mg", "Mg", "Mg", "Mg", "Mg", "Mg", "Mg", "Mg", "Mg", "Mg", "Zn", "Mg", "Mg", "Mg", "Mg", "Mg", "Mg", "Mg", "Mg", "Mg", "Mg", "Mg", "Mg", "Mg", "Mg", "Mg", "Mg", "Mg", "Mg", "Mg", "Mg", "Mg", "Mg"], "cartesian_positions_angstrom": [[1.161, 6.601, -19.44], [6.751, 8.978, -19.427], [3.997, 7.806, -19.384], [5.471, 2.589, -19.354], [2.621, 1.577, -19.153], [1.656, 9.67, -19.112], [0.341, 3.596, -19.099], [3.309, 4.636, -19.013], [6.238, 5.81, -19.046], [7.661, 0.652, -18.895], [4.773, 10.926, -18.208], [0.075, 7.824, -17.45], [0.137, 5.409, -17.012], [7.53, 10.168, -16.939], [1.846, 11.454, -16.642], [2.518, 7.15, -16.59], [5.625, 8.004, -16.546], [6.343, 3.479, -16.399], [1.814, 3.372, -16.341], [4.007, 4.8, -16.291], [3.736, 9.754, -15.998], [0.124, 8.639, -14.794], [8.017, 5.311, -14.473], [7.758, 0.268, -14.443], [1.934, 1.654, -14.324], [5.865, 1.886, -14.312], [4.031, 11.472, -14.099], [6.11, 7.143, -14.035], [1.945, 7.024, -13.968], [4.08, 5.638, -13.9], [7.958, 10.057, -12.274], [7.994, 4.283, -12.134], [6.033, 2.863, -12.028], [1.933, 2.864, -12.01], [6.007, 8.548, -11.977], [4.084, 10.038, -12.009], [2.03, 8.588, -11.929], [3.982, 4.188, -11.89], [1.99, 1.404, -10.066], [6.033, 1.436, -10.053], [6.018, 7.096, -10.034], [8.004, 5.647, -10.049], [1.988, 7.057, -9.943], [8.005, 11.356, -10.021], [4.031, 11.378, -9.956], [4.008, 5.679, -9.928], [1.991, 2.823, -8.009], [6.029, 2.829, -7.997], [6.012, 8.498, -7.995], [1.999, 8.513, -7.966], [8.009, 9.921, -8.057], [8.013, 4.253, -8.045], [4.008, 9.919, -8.016], [4.011, 4.221, -7.993], [6.011, 7.084, -6.011], [6.011, 1.417, -6.011], [2.004, 7.084, -6.011], [2.004, 1.417, -6.011], [0.0, 0.0, -6.011], [0.0, 5.667, -6.011], [4.007, 0.0, -6.011], [4.007, 5.667, -6.011], [0.0, 9.918, -4.007], [0.0, 4.25, -4.007], [4.007, 9.918, -4.007], [4.007, 4.25, -4.007], [2.004, 2.834, -4.007], [2.004, 8.501, -4.007], [6.011, 2.834, -4.007], [6.011, 8.501, -4.007], [2.004, 1.417, -2.004], [2.004, 7.084, -2.004], [6.011, 1.417, -2.004], [6.011, 7.084, -2.004], [4.007, 5.667, -2.004], [4.007, 0.0, -2.004], [0.0, 5.667, -2.004], [0.0, 0.0, -2.004], [4.007, 4.25, 0.0], [4.007, 9.918, 0.0], [0.0, 4.25, 0.0], [0.0, 9.918, 0.0], [6.011, 8.501, 0.0], [6.011, 2.834, 0.0], [2.004, 8.501, 0.0], [2.004, 2.834, 0.0], [6.011, 7.084, 2.004], [6.011, 1.417, 2.004], [2.004, 7.084, 2.004], [2.004, 1.417, 2.004], [0.0, 0.0, 2.004], [0.0, 5.667, 2.004], [4.007, 0.0, 2.004], [4.007, 5.667, 2.004], [0.0, 9.918, 4.007], [0.0, 4.25, 4.007], [4.007, 9.918, 4.007], [4.007, 4.25, 4.007], [2.004, 2.834, 4.007], [2.004, 8.501, 4.007], [6.011, 2.834, 4.007], [6.011, 8.501, 4.007], [2.004, 1.417, 6.011], [2.004, 7.084, 6.011], [6.011, 1.417, 6.011], [6.011, 7.084, 6.011], [4.007, 5.667, 6.011], [4.007, 0.0, 6.011], [0.0, 5.667, 6.011], [0.0, 0.0, 6.011], [3.985, 4.18, 7.981], [3.996, 9.887, 8.033], [0.007, 9.925, 8.039], [0.01, 4.277, 8.046], [6.028, 8.566, 7.886], [1.991, 8.496, 7.964], [6.043, 2.841, 7.997], [1.931, 2.781, 8.037], [4.02, 5.93, 9.542], [8.004, 11.487, 9.88], [3.914, 11.465, 10.013], [6.124, 6.99, 10.053], [0.292, 5.475, 10.129], [2.075, 7.165, 10.078], [6.021, 1.562, 10.123], [1.888, 1.622, 10.223], [6.018, 8.81, 11.912], [0.122, 10.177, 12.033], [2.188, 8.703, 12.167], [6.024, 5.524, 12.235], [0.246, 4.362, 12.319], [4.11, 10.403, 12.377], [5.426, 1.567, 12.681], [0.746, 1.697, 12.794], [4.154, 4.033, 13.007], [6.113, 7.376, 14.055], [1.981, 7.643, 14.466], [0.207, 5.739, 14.615], [7.821, 9.628, 14.66], [6.969, 1.032, 14.918], [3.971, 6.01, 14.989], [2.963, 2.677, 15.003], [5.983, 3.481, 15.013], [4.387, 11.149, 15.192], [1.428, 0.575, 15.277], [0.5, 2.982, 16.838], [2.155, 9.337, 16.879], [7.74, 11.189, 17.359], [6.484, 5.234, 17.377], [5.581, 1.842, 17.419], [3.603, 4.142, 17.508], [1.39, 6.205, 17.474], [7.102, 8.283, 17.528], [2.757, 0.947, 17.625], [4.271, 7.337, 17.754], [4.875, 10.166, 17.779], [6.742, 3.365, 19.938], [3.834, 2.334, 20.153], [0.904, 1.295, 20.071], [7.474, 6.458, 20.059], [4.568, 5.434, 20.143], [1.622, 4.361, 19.941], [0.281, 9.599, 20.039], [5.356, 8.602, 20.19], [2.373, 7.509, 20.074], [6.033, 0.249, 20.056], [3.15, 10.578, 20.095], [0.599, 3.067, 22.633], [5.691, 1.996, 22.686], [2.75, 0.965, 22.851], [1.305, 6.134, 22.659], [6.402, 5.073, 22.766], [3.488, 4.04, 22.69], [2.082, 9.265, 22.642], [7.169, 8.207, 22.594], [4.233, 7.196, 22.659], [7.868, 11.227, 22.796], [4.982, 10.242, 22.892]]}, "structure_relaxed_in_r2scan": {"lattice_angstrom": [[8.015, 0.0, 0.0], [0.0, 11.334, 0.0], [2.043, -0.837, 44.604]], "species": ["Mg", "Mg", "Mg", "Mg", "Mg", "Mg", "Mg", "Mg", "Mg", "Mg", "Mg", "Zn", "Zn", "Zn", "Mg", "Mg", "Mg", "Mg", "Mg", "Se", "Se", "Mg", "Zn", "Mg", "Se", "Se", "Mg", "Se", "Se", "Mg", "Se", "Se", "Zn", "Zn", "Zn", "Se", "Mg", "Se", "Se", "Se", "Se", "Zn", "Se", "Zn", "Zn", "Zn", "Zn", "Zn", "Zn", "Zn", "Se", "Se", "Se", "Se", "Se", "Se", "Se", "Se", "Zn", "Zn", "Zn", "Zn", "Se", "Se", "Se", "Se", "Zn", "Zn", "Zn", "Zn", "Se", "Se", "Se", "Se", "Zn", "Zn", "Zn", "Zn", "Se", "Se", "Se", "Se", "Zn", "Zn", "Zn", "Zn", "Se", "Se", "Se", "Se", "Zn", "Zn", "Zn", "Zn", "Se", "Se", "Se", "Se", "Zn", "Zn", "Zn", "Zn", "Se", "Se", "Se", "Se", "Zn", "Zn", "Zn", "Zn", "Se", "Se", "Se", "Se", "Zn", "Zn", "Zn", "Zn", "Zn", "Zn", "Mg", "Se", "Zn", "Se", "Se", "Se", "Mg", "Se", "Mg", "Mg", "Se", "Se", "Mg", "Mg", "Se", "Se", "Se", "Mg", "Mg", "Zn", "Mg", "Mg", "Mg", "Mg", "Zn", "Mg", "Mg", "Mg", "Mg", "Mg", "Mg", "Mg", "Mg", "Mg", "Mg", "Zn", "Mg", "Mg", "Mg", "Mg", "Mg", "Mg", "Mg", "Mg", "Mg", "Mg", "Mg", "Mg", "Mg", "Mg", "Mg", "Mg", "Mg", "Mg", "Mg", "Mg", "Mg", "Mg"], "cartesian_positions_angstrom": [[1.177, 6.615, -19.514], [6.737, 9.009, -19.436], [3.982, 7.833, -19.386], [5.462, 2.59, -19.386], [2.622, 1.552, -19.182], [1.645, 9.692, -19.181], [0.329, 3.603, -19.118], [3.312, 4.65, -18.998], [6.236, 5.878, -19.007], [7.658, 0.67, -18.877], [4.78, 10.922, -18.088], [0.111, 7.812, -17.499], [0.13, 5.405, -17.04], [7.483, 10.161, -16.965], [1.829, 11.392, -16.687], [2.542, 7.056, -16.635], [5.623, 8.124, -16.591], [6.306, 3.406, -16.504], [1.797, 3.282, -16.386], [3.972, 4.713, -16.249], [3.655, 9.733, -15.894], [0.218, 8.569, -14.94], [8.026, 5.316, -14.518], [7.736, 0.21, -14.474], [1.894, 1.648, -14.286], [5.87, 1.872, -14.316], [4.007, 11.497, -14.078], [6.139, 7.162, -14.06], [1.958, 6.982, -13.932], [4.117, 5.641, -13.912], [7.974, 10.062, -12.223], [7.99, 4.298, -12.134], [6.041, 2.852, -12.066], [1.925, 2.857, -12.054], [6.037, 8.546, -12.024], [4.097, 10.032, -11.987], [2.035, 8.573, -11.951], [3.986, 4.18, -11.884], [1.998, 1.417, -10.054], [6.04, 1.443, -10.042], [6.018, 7.1, -10.034], [8.003, 5.643, -10.078], [1.993, 7.053, -9.929], [8.012, 11.345, -10.062], [4.038, 11.382, -9.971], [4.012, 5.674, -9.955], [1.992, 2.83, -8.031], [6.033, 2.835, -8.018], [6.017, 8.501, -8.019], [1.996, 8.519, -7.984], [8.011, 9.932, -8.044], [8.016, 4.26, -8.032], [4.011, 9.923, -8.004], [4.015, 4.228, -7.984], [6.011, 7.084, -6.011], [6.011, 1.417, -6.011], [2.004, 7.084, -6.011], [2.004, 1.417, -6.011], [0.0, 0.0, -6.011], [0.0, 5.667, -6.011], [4.007, 0.0, -6.011], [4.007, 5.667, -6.011], [0.0, 9.918, -4.007], [0.0, 4.25, -4.007], [4.007, 9.918, -4.007], [4.007, 4.25, -4.007], [2.004, 2.834, -4.007], [2.004, 8.501, -4.007], [6.011, 2.834, -4.007], [6.011, 8.501, -4.007], [2.004, 1.417, -2.004], [2.004, 7.084, -2.004], [6.011, 1.417, -2.004], [6.011, 7.084, -2.004], [4.007, 5.667, -2.004], [4.007, 0.0, -2.004], [0.0, 5.667, -2.004], [0.0, 0.0, -2.004], [4.007, 4.25, 0.0], [4.007, 9.918, 0.0], [0.0, 4.25, 0.0], [0.0, 9.918, 0.0], [6.011, 8.501, 0.0], [6.011, 2.834, 0.0], [2.004, 8.501, 0.0], [2.004, 2.834, 0.0], [6.011, 7.084, 2.004], [6.011, 1.417, 2.004], [2.004, 7.084, 2.004], [2.004, 1.417, 2.004], [0.0, 0.0, 2.004], [0.0, 5.667, 2.004], [4.007, 0.0, 2.004], [4.007, 5.667, 2.004], [0.0, 9.918, 4.007], [0.0, 4.25, 4.007], [4.007, 9.918, 4.007], [4.007, 4.25, 4.007], [2.004, 2.834, 4.007], [2.004, 8.501, 4.007], [6.011, 2.834, 4.007], [6.011, 8.501, 4.007], [2.004, 1.417, 6.011], [2.004, 7.084, 6.011], [6.011, 1.417, 6.011], [6.011, 7.084, 6.011], [4.007, 5.667, 6.011], [4.007, 0.0, 6.011], [0.0, 5.667, 6.011], [0.0, 0.0, 6.011], [3.974, 4.224, 8.01], [4.015, 9.876, 7.991], [0.01, 9.888, 8.0], [-0.008, 4.285, 8.033], [6.024, 8.49, 7.989], [2.021, 8.463, 8.014], [6.003, 2.865, 8.031], [1.947, 2.819, 8.059], [3.93, 5.473, 10.106], [7.993, 11.433, 9.877], [3.9, 11.44, 9.994], [6.038, 6.975, 10.033], [0.206, 5.586, 10.107], [2.107, 7.107, 10.042], [6.02, 1.526, 10.074], [1.864, 1.592, 10.17], [5.982, 8.79, 11.904], [0.086, 10.14, 11.98], [2.14, 8.672, 12.092], [6.077, 5.561, 12.31], [0.268, 4.422, 12.284], [4.056, 10.365, 12.302], [5.313, 1.837, 12.606], [0.681, 1.777, 12.738], [3.959, 4.263, 12.312], [6.076, 7.414, 14.1], [1.954, 7.659, 14.411], [0.184, 5.749, 14.661], [7.757, 9.67, 14.63], [6.89, 1.014, 14.793], [3.902, 5.931, 14.859], [3.032, 2.766, 14.887], [5.986, 3.512, 15.125], [4.402, 11.136, 15.058], [1.4, 0.67, 15.219], [0.53, 3.02, 16.915], [2.136, 9.325, 16.796], [7.726, 11.19, 17.306], [6.536, 5.273, 17.445], [5.597, 1.841, 17.507], [3.651, 4.171, 17.438], [1.44, 6.244, 17.488], [7.152, 8.291, 17.539], [2.777, 0.945, 17.582], [4.293, 7.374, 17.669], [4.899, 10.191, 17.747], [6.786, 3.376, 19.957], [3.871, 2.353, 20.114], [0.962, 1.314, 20.062], [7.546, 6.484, 20.12], [4.613, 5.471, 20.104], [1.689, 4.39, 19.96], [0.337, 9.62, 20.06], [5.418, 8.621, 20.15], [2.447, 7.554, 20.074], [6.089, 0.275, 20.063], [3.209, 10.611, 20.098], [0.603, 3.105, 22.641], [5.708, 2.023, 22.703], [2.758, 0.984, 22.889], [1.337, 6.176, 22.668], [6.42, 5.098, 22.812], [3.504, 4.055, 22.677], [2.078, 9.279, 22.649], [7.167, 8.228, 22.64], [4.265, 7.241, 22.655], [7.868, 11.26, 22.778], [5.002, 10.269, 22.872]]}}], "notes_on_the_results": {"notes": ["in cells 1, 2 and 3 the two interfaces together are rich in the semiconductor's anions, as the search could choose among a face's endings and add atoms; a real contact with fewer to draw on could have another barrier", "at electron barriers under 0.22 eV the Fermi level is inside r²SCAN's own conduction band, whose electrons may hold the barrier up", "in all of its cells the two crystals have mixed, so the interface isn't abrupt: the barrier there is that of the mixed layer found, and not of the contact's own crystal and face, and the interface energy includes the heat of that reaction, as far as this thin cell and short search let it go", "the search could add or remove atoms at the chemical potentials given, as if from a reservoir, and the interface energy includes what that gained; had the two crystals been their only source, with pure elements left over, the same cells would give −0.42 J/m², or less if those elements reacted in turn", "the calculated gap is 0.2 to 0.4 eV narrower than the measured one"]}, "run_times": ["structure search with the learned potential PET-MAD, 4 runs (132 to 178 atoms): 372 to 802 s each on 16 vCPUs (AMD EPYC, Intel Xeon).", "r²SCAN relaxation in our DFT code, 3 runs (132 to 178 atoms): 142 to 767 s each on 16 vCPUs (AMD EPYC, Intel Xeon).", "r²SCAN single point in our DFT code (132 atoms): 690 s on 16 vCPUs (AMD EPYC).", "r²SCAN single point in our DFT code, 2 runs (175 to 178 atoms): 147 to 361 s each on 60 vCPUs (AMD EPYC)."]}